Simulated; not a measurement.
{"formula": "Zr5Si4", "space_group": "P4_12_12", "property": "phonon spectrum", "method": {"name": "harmonic phonons by finite displacements in r²SCAN", "program": "The DFT code for the forces and phonopy 4.13 for the interpolation, with our own scripts for the force constants and sums", "known_error": "In our tests on crystals that r²SCAN makes metals without moments, the entropy at 298 K was typically 2% from the measured one and at worst 13% too low (13 crystals), the highest optical frequency at Γ, without any longitudinal shift, typically 4% and at worst 14% (14), and the zone's boundary wasn't tested."}, "notes": ["The force constants are from frozen waves at 6 distinct wavevectors, on a superlattice that is at least 14 Å across.", "The electrons are smeared by 0.15 eV, which weakens any anomaly that comes from the Fermi surface.", "The sums over the modes are given whether or not the crystal survives to each temperature, and leave out anharmonicity, thermal expansion and the electrons' part.", "The k-points can move a metal's low modes far: in our tests a denser mesh raised one by half in one metal, and made a large imaginary one real in another.", "An instability that the Fermi surface causes between the calculated wavevectors could be missed, as could a weak one to a uniform strain.", "The Debye temperature is that of a Debye spectrum with the same mean frequency, and can lie far from the usual one, which rests on the sound waves.", "The dispersion's lines are in the reciprocal axes of the conventional cell, and run from Γ up to the wave that doubles the primitive cell. A point with * is interpolated, which is least sure for the lowest branches, and can make a real mode imaginary. Only the lowest and the highest modes are listed, and … stands for the rest."], "values": {"has_imaginary_modes": false, "highest_frequency_cm-1": 402, "optical_frequencies_at_gamma_cm-1": [85, 89, 91, 97, 120, 120, 125, 129, 130, 130, 130, 136, 137, 137, 139, 141, 141, 143, 146, 146, 147, 147, 152, 152, 152, 156, 161, 161, 163, 163, 165, 166, 172, 172, 176, 176, 182, 183, 185, 188, 188, 188, 191, 194, 194, 199, 199, 201, 202, 202, 204, 213, 215, 219, 219, 223, 226, 244, 244, 246, 248, 251, 252, 252, 256, 265, 269, 269, 271, 271, 280, 280, 294, 299, 299, 301, 305, 306, 308, 308, 312, 341, 348, 348, 348, 352, 352, 352, 357, 368, 368, 370, 373, 374, 377, 381, 381, 390, 392, 392, 393, 399, 399, 401, 401], "frequencies_at_zone_boundary_cm-1": {"Z": [47, 47, 49, 49, 79, 79, 120, 120, 120, 120, 125, 125, 128, 128, 130, 130, 138, 138, 143, 143, 144, 144, 146, 146, 148, 148, 153, 153, 158, 158, 161, 161, 166, 166, 166, 166, 176, 176, 180, 180, 184, 184, 187, 187, 191, 191, 192, 192, 198, 198, 204, 204, 208, 208, 216, 216, 219, 219, 222, 222, 245, 245, 247, 247, 253, 253, 253, 253, 268, 268, 270, 270, 271, 271, 289, 289, 300, 300, 302, 302, 304, 304, 312, 312, 345, 345, 348, 348, 350, 350, 356, 356, 370, 370, 371, 371, 378, 378, 380, 380, 390, 390, 393, 393, 400, 400, 400, 400], "X": [86, 86, 89, 89, 113, 113, 117, 117, 119, 119, 120, 120, 128, 128, 131, 131, 136, 136, 139, 139, 143, 143, 148, 148, 153, 153, 157, 157, 160, 160, 163, 163, 166, 166, 171, 171, 172, 172, 175, 175, 177, 177, 182, 182, 187, 187, 192, 192, 194, 194, 202, 202, 204, 204, 212, 212, 213, 213, 225, 225, 241, 241, 246, 246, 247, 247, 251, 251, 266, 266, 271, 271, 275, 275, 278, 278, 300, 300, 305, 305, 306, 306, 308, 308, 344, 344, 350, 350, 352, 352, 357, 357, 369, 369, 372, 372, 379, 379, 385, 385, 392, 392, 396, 396, 398, 398, 400, 400], "R": [86, 86, 94, 94, 105, 105, 106, 106, 123, 123, 127, 127, 128, 128, 135, 135, 138, 138, 139, 139, 141, 141, 147, 147, 153, 153, 157, 157, 161, 161, 162, 162, 167, 167, 169, 169, 173, 173, 175, 175, 177, 177, 178, 178, 188, 188, 192, 192, 193, 193, 198, 198, 204, 204, 212, 212, 215, 215, 226, 226, 241, 241, 245, 245, 249, 249, 250, 250, 268, 268, 269, 269, 276, 276, 277, 277, 301, 301, 302, 302, 306, 306, 310, 310, 346, 346, 347, 347, 354, 354, 356, 356, 369, 369, 372, 372, 379, 379, 385, 385, 392, 392, 396, 396, 398, 398, 400, 400], "M": [106, 106, 108, 108, 110, 110, 116, 116, 121, 121, 122, 122, 124, 124, 131, 131, 138, 138, 139, 139, 139, 139, 143, 143, 143, 143, 146, 146, 153, 153, 154, 154, 160, 160, 168, 168, 175, 175, 176, 176, 178, 178, 186, 186, 190, 190, 192, 192, 201, 201, 203, 203, 206, 206, 215, 215, 223, 223, 223, 223, 244, 244, 246, 246, 251, 251, 254, 254, 267, 267, 273, 273, 274, 274, 276, 276, 302, 302, 303, 303, 306, 306, 310, 310, 346, 346, 346, 346, 351, 351, 355, 355, 371, 371, 373, 373, 375, 375, 375, 375, 391, 391, 393, 393, 400, 400, 402, 402], "A": [106, 106, 106, 106, 112, 112, 112, 112, 120, 120, 120, 120, 130, 130, 130, 130, 134, 134, 134, 134, 143, 143, 143, 143, 147, 147, 147, 147, 155, 155, 155, 155, 165, 165, 165, 165, 174, 174, 174, 174, 182, 182, 182, 182, 191, 191, 191, 191, 201, 201, 201, 201, 213, 213, 213, 213, 221, 221, 221, 221, 244, 244, 244, 244, 253, 253, 253, 253, 270, 270, 270, 270, 274, 274, 274, 274, 303, 303, 303, 303, 308, 308, 308, 308, 346, 346, 346, 346, 353, 353, 353, 353, 372, 372, 372, 372, 375, 375, 375, 375, 392, 392, 392, 392, 402, 402, 402, 402]}, "dispersion_cm-1": {"(ζ, 0, 0)": {"ζ = 0": [0, 0, 0, 85, 89, 91, 97, 120, 120, 125, 129, 130, 130, 130, 136, 137, 137, 139, 141, 141, 143, "…", 392, 392, 393, 399, 399, 401, 401], "ζ = 1/4*": [45, 48, 78, 98, 99, 101, 101, 115, 120, 123, 125, 128, 128, 130, 133, "…", 395, 398, 399, 400, 401], "ζ = 1/2": [87, 87, 89, 89, 113, 113, 117, 117, 119, 119, 120, 120, 128, 128, 131, 131, 136, 136, 139, 139, 143, 143, 148, 148, 153, 153, 157, 157, 160, 160, "…", 385, 385, 392, 392, 396, 396, 398, 398, 400, 400]}, "(ζ, ζ, 0)": {"ζ = 0": [0, 0, 0, 85, 89, 91, 97, 120, 120, 125, 129, 130, 130, 130, 136, 137, 137, 139, 141, 141, 143, "…", 392, 392, 393, 399, 399, 401, 401], "ζ = 1/4*": [63, 65, 102, 103, 106, 107, 108, 115, 116, 122, 126, 126, 128, 129, 131, "…", 395, 399, 399, 400, 402], "ζ = 1/2": [106, 106, 108, 108, 110, 110, 116, 116, 121, 121, 122, 122, 124, 124, 131, 131, 138, 138, 139, 139, 139, 139, 143, 143, 143, 143, 146, 146, 153, 153, "…", 375, 375, 391, 391, 393, 393, 400, 400, 402, 402]}, "(0, 0, ζ)": {"ζ = 0": [0, 0, 0, 85, 89, 91, 97, 120, 120, 125, 129, 130, 130, 130, 136, 137, 137, 139, 141, 141, 143, "…", 392, 392, 393, 399, 399, 401, 401], "ζ = 1/4*": [24, 25, 41, 69, 72, 106, 107, 109, 125, 125, 126, 128, 130, 131, 133, "…", 393, 399, 399, 401, 401], "ζ = 1/2": [47, 47, 49, 49, 79, 79, 120, 120, 120, 120, 125, 125, 128, 128, 130, 130, 138, 138, 143, 143, 144, 144, 147, 147, 148, 148, 153, 153, 158, 158, 161, 161, "…", 380, 380, 390, 390, 393, 393, 400, 400, 400, 400]}}, "density_of_states": {"bin_width_cm-1": 25, "percent_of_modes": [0, 0, 1, 2, 7, 13, 11, 12, 8, 6, 8, 3, 7, 4, 8, 9, 2]}, "mean_frequency_cm-1": 232, "mean_frequency_by_element_cm-1": {"Zr": 176, "Si": 303}, "debye_temperature_of_the_mean_frequency_K": 446, "widest_gap_cm-1": 29, "branch_groups": [{"branches": 60, "range_cm-1": [0, 226], "kinetic_energy_percent": {"Zr": 88, "Si": 12}}, {"branches": 8, "range_cm-1": [241, 256], "kinetic_energy_percent": {"Si": 71, "Zr": 29}}, {"branches": 16, "range_cm-1": [264, 312], "kinetic_energy_percent": {"Si": 84, "Zr": 16}}, {"branches": 8, "range_cm-1": [341, 357], "kinetic_energy_percent": {"Si": 91}}, {"branches": 16, "range_cm-1": [368, 402], "kinetic_energy_percent": {"Si": 89, "Zr": 11}}], "zero_point_energy_meV_per_atom": 43.2, "vibrational_free_energy_meV_per_atom": {"50 K": 43, "100 K": 41, "200 K": 29, "298 K": 7, "600 K": -102, "1000 K": -305}, "vibrational_entropy_J_per_K_mol_atoms": {"50 K": 1.3, "100 K": 6.4, "200 K": 17.4, "298 K": 25.7, "600 K": 42.1, "1000 K": 54.6}, "isochoric_heat_capacity_J_per_K_mol_atoms": {"50 K": 3.7, "100 K": 11.6, "200 K": 19.6, "298 K": 22.2, "600 K": 24.2, "1000 K": 24.7}, "isochoric_specific_heat_at_298_K_J_per_g_K": 0.352, "mean_on_site_force_constant_N_per_m": {"Zr": 187, "Si": 162}, "rms_displacement_along_one_axis_at_298_K_Å": {"Zr": 0.062, "Si": 0.07}, "rms_displacement_along_one_axis_at_0_K_Å": {"Zr": 0.034, "Si": 0.047}, "rms_displacement_by_axis_at_298_K_Å": {"Zr": {"c": 0.063, "perpendicular to c": 0.062}, "Si": {"c": 0.07, "perpendicular to c": 0.069}}}, "structure": {"cell": {"a": 7.14, "c": 13.063}, "sites": [["Zr", "4a", 0.1758, 0.1758, 0], ["Zr", "8b", 0.0009, 0.6485, 0.714], ["Zr", "8b", 0.0012, 0.855, 0.1233], ["Si", "8b", 0.052, 0.3, 0.8116], ["Si", "8b", 0.1479, 0.7951, 0.9279]], "relaxed_in": "r²SCAN", "starting_structure": "a calculated one from the Materials Project"}, "ground_state": {"method": "r²SCAN", "program": "dft", "energy_above_hull_meV_per_atom": 0, "magnetic_order": "none"}, "notes_on_the_results": {"notes": ["The zone's boundary is listed only where a wave doubles the cell. The softest mode there has 81% of its kinetic energy on Zr and 19% on Si, and moves the atoms mostly perpendicular to c."]}, "run_times": {"this_property": ["r²SCAN single point, 26 runs (36 atoms, 128 k-points): 2.3 to 18 min each on 4 vCPUs, summing to 2.5 h.", "r²SCAN single point, 47 runs: from 5 s (36 atoms, 128 k-points) to 8 s (72 atoms, 64 k-points) on one H100 GPU, summing to 5.9 min.", "r²SCAN single point, 52 runs: from 35 s (36 atoms, 128 k-points) to 6.2 min (72 atoms, 64 k-points) on 16 vCPUs, summing to 2.3 h.", "phonopy, phonon spectrum and thermal properties from given force constants (36 atoms): 2 s on 4 vCPUs (AMD EPYC).", "phonopy, phonon density of states from given force constants (36 atoms): 1 s on 4 vCPUs (AMD EPYC).", "phonopy, phonon dispersion from given force constants (36 atoms): 2 s on 4 vCPUs (AMD EPYC).", "Together these used 47 vCPU-hours and 5.9 min of an H100."]}}